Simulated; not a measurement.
{"formula": "Hg2CdF6", "space_group": "P4_2/mnm", "property": "orbital make-up of the electronic states", "method": {"name": "r²SCAN, with Löwdin's projections of the states", "program": "our DFT code", "known_error": "In our tests on 61 crystals, our DFT code and VASP agreed within 0.05 eV on a centre and 1 point on a share nine times in ten, but another choice of orbitals often changes a share by 10 to 60% of itself, and typically moves a centre by 0.1 eV, or by 0.3 for an early metal's d and 0.7 for a metal's p."}, "notes": ["Our DFT code projects the states on free atoms' orbitals, made orthogonal by Löwdin's method, and our own script averages over energy, so counts and shares are approximate.", "A shell's centre is the mean energy of the middle 80% of its filled states, over all its element's atoms, and its marks are the means around their 10% and 90% points. Its count includes its share of the bonds, so a formally empty shell has one too.", "What a shell has below the lowest energy that is counted, as in the 2s bands of N, O and F, is left out, so its count can be short.", "In our tests against measurement (in arXiv:1505.05245 and arXiv:2007.11150), r²SCAN put the d states of Zn and Cd 1.6 to 3.2 eV too high.", "Energies are from the valence-band top, and states are counted down to −12 eV, or −17 for Hg 5d and Cd 4d. A shell may have gaps between its marks, so its centre is a mean and needn't be a level. Weight in a distant band can pull a mark far out, and the centre too.", "The shares of the highest filled and the lowest empty state are means over any states that are degenerate with them. Those within 0.3 eV can differ, since a flatter band nearby can outweigh that state.", "These states are calculated without spin–orbit coupling, which would split Hg 5d.", "The remaining notes are on the crystal's structure and ground state.", "The gap of a halide in r²SCAN is typically 25 to 35% too narrow, by our tests.", "With spin–orbit coupling a gap in r²SCAN is usually too narrow, so it needn't be nearer the real one than the gap without."], "caution": "Some of these results are doubtful; see the notes after them.", "structure": {"cell": {"a": 5.158, "c": 10.941}, "sites": [["Hg", "4e", 0, 0, 0.3334], ["Cd", "2a", 0, 0, 0], ["F", "4f", 0.3024, 0.3024, 0], ["F", "8j", 0.3097, 0.3097, 0.3385]], "relaxed_in": "r²SCAN", "starting_structure": "a calculated one from the Alexandria database"}, "values": {"filled_shells": {"Hg 5d": {"electrons_per_atom": 9.9, "centre_eV": -3.85, "lower_mark_eV": -5.3, "upper_mark_eV": -1.1}, "Cd 4d": {"electrons_per_atom": 9.9, "centre_eV": -5.49, "lower_mark_eV": -6.2, "upper_mark_eV": -3.0}, "F 2p": {"electrons_per_atom": 5.7, "centre_eV": -2.64, "lower_mark_eV": -5.2, "upper_mark_eV": -0.9}}, "shares_within_0.3_eV_of_the_valence_band_top_percent": {"F 2p": 63, "Hg 5d": 33, "Cd 4d": 3, "the rest": 1}, "shares_within_0.3_eV_of_the_conduction_band_bottom_percent": {"F 2p": 6, "the rest": 94}, "shares_of_the_highest_filled_state_percent": {"F 2p": 61, "Hg 5d": 32, "Cd 4d": 6, "the rest": 1}, "shares_of_the_lowest_empty_state_percent": {"F 2p": 2, "the rest": 97}}, "ground_state": {"method": "r²SCAN", "program": "our DFT code", "energy_above_hull_meV_per_atom": 54, "magnetic_order": "none"}, "notes_on_the_results": {"notes": ["The rest of the states lies in shells that aren't named, such as most elements' outer s, or in no orbital, as between the atoms. At the conduction-band bottom it is so large that the named shells are a poor description. Most metals' empty p shells aren't projected on, so their neighbours' counts and shares take in part of that weight."]}, "run_times": {"this_property": ["Our DFT code, r²SCAN single point with density of states (18 atoms, 75 k-points, 605-point k-mesh for the density of states): 18 s on 16 vCPUs (Intel Xeon)."]}}